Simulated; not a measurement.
{"formula": "K3B6O10Br", "space_group": "R3m", "property": "Pockels effect", "method": {"name": "r²SCAN perturbation theory for χ⁽²⁾, the Raman tensors, the Born charges and the vibrations at Γ, in a clamped cell at 0 K and at low optical frequency", "program": "The DFT code, with our own scripts for combining those by Veithen, Gonze and Ghosez's formula", "known_error": "In our tests on ten bulk crystals with gaps over 1.5 eV in r²SCAN, a main entry was typically 16% from the measured one and 0.6 to 1.3 times it, but three or four times off against films of AlN and GaN, and other entries were rougher."}, "notes": ["r is in Voigt's notation, with x along a and z along c. Symmetry gives the entries that aren't listed, and all change sign in the inverted crystal.", "Each largest value is over all polarisations of the light and directions of the field. The field's sense, which isn't given, is the one that makes r positive, and its parts' signs follow that.", "A field E changes the refractive index n by −n³rE/2.", "The remaining notes are on the crystal's structure and ground state.", "The gap in r²SCAN is typically 20 to 30% too narrow, by our tests."], "values": {"largest_r_pm_per_V": 1.07, "largest_n3r_pm_per_V": 4.3, "largest_n3r_over_the_permittivity_along_the_field_pm_per_V": 0.84, "of_the_largest_r": {"light_polarised": "at θ = 75° from z and φ = 30° from x", "field": "at θ = 78° from z and φ = 30° from x", "electrons_part_pm_per_V": 0.63, "ions_part_pm_per_V": 0.44, "clamped_permittivity_along_the_field": 5.12, "vibrations_that_give_most": [{"frequency_cm-1": 133, "part_pm_per_V": 0.18, "kinetic_energy": "69% on K and 23% on O"}, {"frequency_cm-1": 168, "part_pm_per_V": 0.1, "kinetic_energy": "75% on K and 19% on O"}, {"frequency_cm-1": 123, "part_pm_per_V": -0.1, "kinetic_energy": "78% on K and 17% on Br"}]}, "r_pm_per_V": {"r22": -0.96, "r51": 0.3, "r13": 0.24, "r33": 0.05}, "electrons_parts_pm_per_V": {"r22": -0.69, "r51": 0.01, "r13": 0.01, "r33": -0.34}, "ions_parts_pm_per_V": {"r22": -0.27, "r51": 0.29, "r13": 0.23, "r33": 0.39}, "refractive_indices_for_light_polarised": {"across c": 1.594, "along c": 1.548}}, "structure": {"cell": {"a": 10.114, "c": 8.859}, "sites": [["K", "9b", 0.1527, 0.8473, 0], ["B", "9b", 0.1501, 0.8499, 0.5538], ["B", "9b", 0.2461, 0.7539, 0.3359], ["O", "3a", 0, 0, 0.6624], ["O", "9b", 0.2222, 0.7778, 0.4928], ["O", "18c", 0.1002, 0.4328, 0.2572], ["Br", "3a", 0, 0, 0.2205]], "relaxed_in": "r²SCAN", "starting_structure": "a measured one from the Crystallography Open Database"}, "ground_state": {"method": "r²SCAN", "program": "dft", "energy_above_hull_meV_per_atom": 0, "magnetic_order": "none"}, "notes_on_the_results": {"notes": ["The electrons' response keeps r²SCAN's own gap, which is about 5.9 eV on its k-mesh, though a mesh can miss the band edges. The cell is clamped, as above its acoustic resonances, so the part that a piezoelectric strain adds is left out.", "The product n³r is largest for about the same light and field as r.", "The ratio of n³r to the clamped permittivity along the field is largest for about the same light and field as r."]}, "run_times": {"this_property": ["r²SCAN DFPT Raman tensors and χ⁽²⁾ with their ground state (20 atoms, 3×3×3 k-mesh, further k-points of its own for the field's response): 47 s on 16 vCPUs (Intel Xeon).", "r²SCAN DFPT Γ-point phonons, permittivity and Born charges with their ground state (20 atoms, 54 k-points, further k-points of its own for the field's response): 35 s on 16 vCPUs (AMD EPYC).", "Together these used 22 vCPU-minutes."]}}